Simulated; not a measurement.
{"formula": "Ag3TcBr6Cl2", "space_group": "C2/m", "property": "band gap", "method": {"name": "HSE06, without phonons or spin–orbit coupling", "program": "dft", "known_error": "In our tests HSE06 left no gap in two magnets that are measured to have one of about 1 eV or more."}, "notes": ["The calculation keeps the crystal's symmetry, so it could miss a gap that needs orbitals or charges to order, or atoms to pair.", "Spin–orbit coupling, which is left out, can open a gap in a partly filled 4d or 5d shell.", "The remaining notes are on the crystal's structure and ground state.", "Without a U, r²SCAN+rVV10 can turn an insulating oxide or halide with moments into a metal.", "r²SCAN+rVV10 can give a metal moments that are too large, or that the real one lacks, and can choose the wrong order."], "values": {"band_gap_eV": 0.0}, "structure": {"cell": {"a": 13.967, "b": 7.443, "c": 6.186, "beta": 102.06}, "sites": [["Ag", "2a", 0, 0, 0], ["Ag", "4f", 0.25, 0.25, 0.5], ["Tc", "2d", 0, 0.5, 0.5], ["Br", "4i", 0.3805, 0, 0.7503], ["Br", "8j", 0.0952, 0.2576, 0.7382], ["Cl", "4i", 0.164, 0, 0.2547]], "relaxed_in": "r²SCAN+rVV10", "starting_structure": "a calculated one from the Alexandria database"}, "ground_state": {"method": "r²SCAN+rVV10", "program": "dft", "energy_above_hull_meV_per_atom": 40, "band_gap_eV": 0.0, "magnetic_order": "antiferromagnetic"}, "notes_on_the_results": {"notes": ["The remaining notes are on the crystal's structure and ground state.", "The ground state's Fermi level lies about 0.3 eV below a gap of about 0.7 eV, with 2 holes between them for every 24 atoms."]}, "run_times": {"this_property": ["HSE06 single point with band energies, 2 runs (24 atoms, 30 k-points, bands at 8 k-points, spin-polarised): 3.3 to 4.0 min each on 32 vCPUs (Intel Xeon).", "PBEsol+U single point, 6 runs (24 atoms, 4 k-points, spin-polarised): 18 to 30 s each on 4 vCPUs (Intel Xeon), summing to 2.5 min.", "PBEsol+U search for the lowest filling of the orbitals (24 atoms, 4 k-points, spin-polarised, light settings): 63 s on 4 vCPUs (Intel Xeon).", "Together these used 4.1 vCPU-hours."]}}